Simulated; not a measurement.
{"formula": "CsNaSbCl6", "space_group": "P312", "property": "refractive index and optical absorption", "method": {"name": "r²SCAN+rVV10 by independent particles, moved to HSE06's gap, without excitons, local fields, phonons or spin–orbit coupling", "program": "dft", "known_error": "We have no test on magnets, and in our tests on 54 other crystals with direct gaps over 1.2 eV, it missed the refractive index measured below the gap by 3% on average."}, "notes": ["The onsets share the error of HSE06's gap. We have no test on such magnets, and in our tests on 44 magnetic insulators of 3d metals HSE06 missed the measured gap by 0.7 eV on average.", "The remaining notes are on the crystal's structure and ground state.", "r²SCAN+rVV10 can choose the wrong magnetic order, or give one to a crystal that really has none."], "caution": "Some of these results are doubtful; see the notes after them.", "values": {"refractive_index_at_long_wavelengths": 1.77, "electronic_permittivity": 3.12, "refractive_index_at_589_nm": 1.79, "refractive_index_at_589_nm_by_polarisation": {"across c": 1.8, "along c": 1.78}, "birefringence_at_long_wavelengths": 0.038, "birefringence_at_589_nm": 0.022, "abbe_number": null, "onset_of_direct_absorption_at_1_per_μm_eV": 1.01, "onset_above_band_gap_eV": 0.05, "onset_of_direct_absorption_at_10_per_μm_eV": 3.18, "direct_absorption_at_589_nm_per_μm": 0, "efficiency_of_an_ideal_solar_cell_0.5_μm_thick_by_direct_absorption_percent": 3.5}, "structure": {"cell": {"a": 6.897, "c": 7.555}, "sites": [["Cs", "1a", 0, 0, 0], ["Na", "1d", "1/3", "2/3", 0.5], ["Sb", "1f", "2/3", "1/3", 0.5], ["Cl", "6l", 0.3798, 0.0259, 0.6945]], "relaxed_in": "r²SCAN+rVV10", "starting_structure": "a calculated one from the Alexandria database"}, "ground_state": {"method": "r²SCAN+rVV10", "program": "dft", "energy_above_hull_meV_per_atom": 96, "magnetic_order": "antiferromagnetic", "kind_of_order_is_decided_in_this_method": false}, "notes_on_the_results": {"notes": ["Every transition is moved up by 0.54 eV, which makes the least direct gap 1.01 eV, as in HSE06. The band gap in HSE06 is 0.96 eV, and without phonons nothing is absorbed between the two.", "The transition across r²SCAN+rVV10's least direct gap is weak: its Kane energy 2|p|²/m is 0.05 eV, as a mean over polarisations (0.00 across c and 0.15 along c). No transition at that point up to 3.0 eV higher has a mean Kane energy of 1 eV.", "Up to 8 eV, the mean ε₂, smoothed by 0.1 eV, has 5 peaks, of which the lowest in energy and the most prominent are 0.89 at 3.2 eV, 3.7 at 4.8 eV, 4.9 at 5.7 eV and 8.1 at 7.7 eV.", "The mean index rises by 0.0847 from 656 to 486 nm, for an Abbe number of 9.4, which doesn't count, since the crystal absorbs at or near those wavelengths.", "Sunlight (AM1.5G) offers 50.4 mA/cm² above the band gap of 0.96 eV, of which a film 500 nm thick on a mirror, with no reflection at its front, absorbs 6.2 by direct transitions. With only the radiative loss of a perfect absorber with that gap, a film's efficiency would be 3.5%. That is as uncertain as the absorption near the edge.", "The shift exceeds the gap that it corrects, so the strength of the absorption near the edge is uncertain. Where that absorption is strong, the index is uncertain too, even at long wavelengths. In a magnet one shift for all transitions is crude, and those within an ion's own shell, which colour many such crystals, are missing. If p, d or f levels of Sb form a band edge, spin–orbit coupling mixes them, which can brighten a weak or forbidden transition, though not one that parity forbids.", "The remaining notes are on the crystal's structure and ground state.", "The magnetic order is undecided, since the lowest states are too close to rank with confidence.", "The gap depends on the order: in r²SCAN+rVV10 and on the same k-points, another state, with a net moment of 1.0 μB per formula unit, has a gap that is 0.16 eV narrower.", "In r²SCAN+rVV10, a gap as narrow as this crystal's is often half the real one, or less.", "By the formula's charges, its Sb has a partly filled s shell, so in the real crystal those ions may split into two valences, and have no moments. In our tests the lowest forms of BaBiO₃, SrBiO₃ and BiO₂ had two Bi sites and no moments."]}, "run_times": {"this_property": ["HSE06 single point with band energies (18 atoms, 12 k-points, bands at 3 k-points, spin-polarised): 96 s on 16 vCPUs (Intel Xeon).", "r²SCAN+rVV10 single point with independent-particle optics (18 atoms, 75 k-points, 181 bands, k·p interpolation between the k-points, spin-polarised): 82 s on 16 vCPUs (Intel Xeon).", "r²SCAN+rVV10 single point with independent-particle optics (18 atoms, 75 k-points, 1 k-point for the optics, 25 empty bands, spin-polarised): 65 s on 16 vCPUs (Intel Xeon).", "Together these used 65 vCPU-minutes."]}}